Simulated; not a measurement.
{"formula": "RbBiBe2F8", "space_group": "R32", "property": "refractive index and optical absorption", "method": {"name": "r²SCAN with spin–orbit coupling, by independent particles, with the shift that would give HSE06's gap without the coupling, and without excitons, local fields or phonons", "program": "dft", "known_error": "In our tests it missed 15 measured gaps of compounds of Tl, Pb or Bi by 0.4 eV on average, mostly too low, and eight refractive indices were 4% too high."}, "notes": ["Each transition is smeared by 0.1 eV, which limits how well an onset is placed.", "The remaining notes are on the crystal's structure and ground state.", "Without spin–orbit coupling, the gap in r²SCAN of a compound of Pb, Bi or Po can be far wider than the real one, as it is in PbTe and Bi₂Te₃.", "With spin–orbit coupling a gap in r²SCAN is usually too narrow, so it needn't be nearer the real one than the gap without."], "structure": {"cell": {"a": 4.959, "c": 25.081}, "sites": [["Rb", "3a", 0, 0, 0], ["Bi", "3b", 0, 0, 0.5], ["Be", "6c", 0, 0, 0.2478], ["F", "6c", 0, 0, 0.3065], ["F", "18f", -0.0064, 0.2901, 0.2232]], "relaxed_in": "r²SCAN", "starting_structure": "a calculated one from the Alexandria database"}, "values": {"refractive_index_at_long_wavelengths": 1.51, "electronic_permittivity": 2.28, "refractive_index_at_589_nm": 1.52, "refractive_index_at_589_nm_by_polarisation": {"across c": 1.52, "along c": 1.53}, "birefringence_at_long_wavelengths": 0.016, "birefringence_at_589_nm": 0.016, "abbe_number": 46, "onset_of_direct_absorption_at_1_per_μm_eV": 6.0, "onset_above_band_gap_eV": 0.0, "onset_of_direct_absorption_at_10_per_μm_eV": 6.0, "direct_absorption_at_589_nm_per_μm": 0, "efficiency_of_an_ideal_solar_cell_0.5_μm_thick_by_direct_absorption_percent": 0.0}, "ground_state": {"method": "r²SCAN", "program": "dft", "energy_above_hull_meV_per_atom": 57, "magnetic_order": "none"}, "notes_on_the_results": {"notes": ["Every transition is moved up by 1.10 eV, which without the coupling would make the least direct gap 7.05 eV, as in HSE06. The coupling narrows r²SCAN's least direct gap by 1.05 eV, to 4.90 eV, which the shift makes 6.00 eV. It narrows r²SCAN's band gap by 1.06 eV, and the same change turns the 7.05 eV in HSE06 into 5.99 eV.", "All polarisations reach 1 per μm together, at 6.00 eV.", "Up to 13 eV, the mean ε₂, smoothed by 0.1 eV, has 7 peaks, of which the lowest in energy and the most prominent are 2.6 at 6.1 eV, 2.3 at 8.7 eV, 1.6 at 9.8 eV and 1.7 at 10.6 eV.", "Without the coupling, by the same functional and shift, absorption would reach 1 per μm at 7.05 eV, which is at its band gap of 7.05 eV; the spread between polarisations would be 0.28 eV; the index at 589 nm would be 1.51; the Abbe number would be 57.7; a film's efficiency would be 0.0%."]}, "run_times": {"this_property": ["r²SCAN single point (12 atoms, 50 k-points): 11 s on 4 vCPUs (Intel Xeon).", "HSE06 single point (12 atoms, 32 k-points): 18 s on 16 vCPUs (Intel Xeon).", "r²SCAN+SOC single point with band energies (12 atoms, 50 k-points, with a search for the band edges over many further k-points): 11 s on 16 vCPUs (AMD EPYC).", "r²SCAN+SOC single point with independent-particle optics (12 atoms, 108 k-points, 6,912-point k-mesh for the optics, 166 bands): 8.5 min on 16 vCPUs (Intel Xeon).", "r²SCAN single point with independent-particle optics (12 atoms, 108 k-points, 6,912-point k-mesh for the optics, 83 bands): 84 s on 16 vCPUs (Intel Xeon).", "r²SCAN single point with independent-particle optics (12 atoms, 108 k-points, 83 bands, k·p interpolation between the k-points): 61 s on 4 vCPUs (Intel Xeon).", "Together these used 2.9 vCPU-hours."]}}